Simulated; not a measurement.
{"formula": "CoHf6N4", "space_group": "Cmcm", "property": "magnetic ground state among collinear orders", "method": {"name": "r²SCAN", "program": "dft", "known_error": "On metals of V to Ni other than oxides and halides in our tests, it told rightly whether a magnet has a net moment or is an antiferromagnet in 82 of 96, made strong magnets' net moments 14% too large on average, and gave moments to 13 of 22 that have no magnetic order. Its competing phases and elements may have used any of our builds. Put on one zero, their energies agreed within 0.13 meV per atom in nine of ten, but about one magnetic run in fifty ended in another state."}, "notes": ["The moments are spins alone, and a site's is that within a sphere whose radius is about 0.4 of its atom's shortest bond.", "The values with spin–orbit coupling rest on a further run, with no atom moved and the spins started along c. All the others leave it out.", "Plain r²SCAN's moments in the antiferromagnetic metals that we tested were about right where the measured ones are large, but 1 to 2 μB too high where those are about 2 μB or less. Plain r²SCAN also gives moments, small or large, to many metals that have no magnetic order."], "caution": "Some of these results are doubtful; see the notes after them.", "values": {"magnetic_order": "antiferromagnetic", "kind_of_order_is_decided_in_this_method": true, "net_moment_μB_per_formula_unit": 0.0, "site_moments_μB": {"Co": [0.81, -0.81]}, "with_spin_orbit": {"sizes_of_spin_moments_μB": {"Co": 0.82}}, "without_it_on_the_same_k_points": {"sizes_of_spin_moments_μB": {"Co": 0.83}}, "list_of_orders": [{"order": "the ground state's order (spins opposed in none of the Co–Co pairs at 5.64 Å and all at 8.80 Å)", "energy_meV_per_magnetic_atom": -2.9}, {"order": "spins opposed in none of the Co–Co pairs at 5.64 Å and half at 8.80 Å", "energy_meV_per_magnetic_atom": -1.1}, {"order": "parallel spins", "energy_meV_per_magnetic_atom": 0}, {"order": "spins opposed in all of the Co–Co pairs at 5.64 Å and all at 8.80 Å", "energy_meV_per_magnetic_atom": 4.8}]}, "structure": {"cell": {"a": 3.22, "b": 10.815, "c": 16.854}, "sites": [["Co", "4c", 0, 0.16, 0.25], ["Hf", "4a", 0, 0, 0], ["Hf", "4c", 0, 0.8414, 0.25], ["Hf", "8f", 0, 0.2738, 0.0824], ["Hf", "8f", 0, 0.4571, 0.6562], ["N", "8f", 0, 0.0934, 0.6194], ["N", "8f", 0, 0.3624, 0.5383]], "relaxed_in": "r²SCAN", "starting_structure": "a calculated one from the Alexandria database"}, "ground_state": {"method": "r²SCAN", "program": "dft", "energy_above_hull_meV_per_atom": 1}, "notes_on_the_results": {"notes": ["By their coarse meshes of k-points, the list's energies can be several meV off.", "Spins are parallel out to 7.25 Å, and opposed in all of the Co–Co pairs at 8.80 Å and in all at 9.11 Å. The spins form alternating (001) layers, 8.4 Å apart.", "This is the lowest state found from 14 collinear starts. The list's distances and energies, per Co, are from rougher runs with fewer k-points, on the structure relaxed from parallel spins. With the full k-points, and relaxed only where that promised a gain, this state lies 4.5 meV per Co below parallel spins. Relaxing this order promised next to no gain, so its structure is the one to which the parallel start relaxed. The list leaves out further states, from +5.7 up."]}}